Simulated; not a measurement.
{"formula": "InSe", "space_group": "R3m", "property": "spontaneous polarisation and its reversal", "method": {"name": "r²SCAN+rVV10, by the Berry phase along a path from a relaxed non-polar structure, at 0 K", "program": "The DFT code, with our own scripts for that structure, the path, the branch and the barrier", "known_error": "The error of these figures isn't known, since our tests against measurement counted no such run."}, "notes": ["Of two far references that were found, DFT was given only the one that a learned potential, PET-OMat, chose after relaxing each itself. No value here is the potential's.", "The search can miss a real ferroelectric, as in our tests it did NaNO₂, which reverses by turning its groups."], "caution": "Some of these results are doubtful; see the notes after them.", "structure": {"cell": {"a": 4.019, "c": 25.252}, "sites": [["In", "3a", 0, 0, 0], ["In", "3a", 0, 0, 0.1103], ["Se", "3a", 0, 0, 0.2832], ["Se", "3a", 0, 0, 0.4938]], "relaxed_in": "r²SCAN+rVV10", "starting_structure": "a calculated one from the Materials Project"}, "values": {"spontaneous_polarisation_μC_per_cm2": null, "switching_barrier_upper_bound_meV_per_atom": null, "polar_well_depth_upper_bound_meV_per_atom": null, "ideal_switching_field_upper_bound_MV_per_cm": null}, "ground_state": {"method": "r²SCAN+rVV10", "program": "dft", "energy_above_hull_meV_per_atom": 0, "magnetic_order": "none"}, "notes_on_the_results": {"notes": ["This run failed a check, so its figures are only in these notes, as calculated, and aren't given as values. The route that was found is so long and so high that it says little of the crystal's own polarisation.", "The polarisation came out under 0.3 μC/cm². The polarisation is the change from the reference, a non-polar structure halfway to the reversed crystal, on the one branch that the Berry phase follows over 10 points of a path from there to the crystal, which are interpolated and not relaxed. It is the charge that this route carries, and one that moves other atoms, or turns whole molecules, can give another size or the opposite sign.", "Relaxed with its symmetry held, the reference has space group P-3m1, and came out 4.9 meV per atom above the crystal.", "With its own axes and origin, it has a = 4.03 Å and c = 8.365 Å, with In at 2c (0, 0, 0.1664) and Se at 2d (1/3, 2/3, 0.3173).", "Barrier to reversal: at most 304 meV per atom, at 40% of the way from the crystal to the reference. The points between the two are interpolated and not relaxed, so the hump may be far smaller or absent on a better path, and another route could be easier. Without the hump, the barrier would be the reference's own height.", "No switching field is given, since that needs a clear barrier, and a polarisation that is sizeable and grows steadily all along the path.", "The path has a gap at every point that was calculated, and the reference's is 0.65 eV.", "The search found only far references, which take a large shear, or a shift of over 1.2 Å for some atom or 0.56 Å as a root mean square. A real crystal may well not switch by so long a route.", "A path with a barrier of over 300 meV per atom doesn't show that a field could reverse the crystal.", "The remaining notes are on the crystal's structure and ground state.", "At its size, the gap in r²SCAN+rVV10 is typically 20 to 40% too narrow, by our tests, and can be under half the real one."]}, "run_times": {"this_property": ["The learned potential PET-OMat, screening of polarisation-switching paths (4 atoms, 2 paths): 15 s on 4 vCPUs (AMD EPYC).", "r²SCAN+rVV10 relaxation, 2 runs (4 atoms, 147 k-points): 8 s (6 steps) and 19 s (11 steps) on 4 vCPUs (AMD EPYC).", "r²SCAN+rVV10 relaxation (4 atoms, 324 k-points, 7 steps): 10 s on 16 vCPUs (AMD EPYC).", "r²SCAN+rVV10 single point with band energies (4 atoms, 192 k-points, bands at 287 k-points): 4 s on 16 vCPUs (AMD EPYC).", "r²SCAN+rVV10 single point with band energies (4 atoms, 192 k-points, bands at 5 k-points): 5 s on 4 vCPUs (AMD EPYC).", "r²SCAN+rVV10 single point with Berry-phase polarisation, 9 runs (4 atoms, 10×10×10 k-mesh): 17 to 28 s each on 16 vCPUs (AMD EPYC), summing to 3.5 min.", "r²SCAN+rVV10 single point with Berry-phase polarisation (4 atoms, 10×10×10 k-mesh): 35 s on 4 vCPUs (AMD EPYC).", "Together these used 65 vCPU-minutes."]}}